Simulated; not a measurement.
{"formula": "Sr2GaGeN", "space_group": "P2_1/m", "property": "dielectric response", "method": {"name": "r²SCAN perturbation theory, at 0 K", "program": "dft", "known_error": "In our tests against measurements, in r²SCAN, electronic permittivities of main-group and closed-shell compounds were typically 4% too high (65 crystals), and static ones from 20 to 40 were 16% off (20, mostly measured at room temperature)."}, "notes": ["The indices and the reflectance, at normal incidence, hold well below the gap and above the vibrations, and the polarisability is by Clausius and Mossotti's relation. A single permittivity is a mean over directions, and the single index and the reflectance follow from the mean electronic permittivity. The principal indices are listed lowest first, and the birefringence is their spread.", "Tensors have x along a and y in the plane of a and b, and a Born tensor is that of the atom at its site's listed position, with a row for each direction of the field. An element's sites are numbered in the structure's order.", "The listed frequencies are harmonic, at Γ and transverse, with each degenerate set given once. Stability away from Γ wasn't calculated."], "caution": "Some of these results are doubtful; see the notes after them.", "structure": {"cell": {"a": 6.915, "b": 4.065, "c": 8.772, "beta": 108.63}, "sites": [["Sr", "2e", 0.1871, 0.25, 0.3776], ["Sr", "2e", 0.2016, 0.25, 0.9661], ["Ga", "2e", 0.5351, 0.25, 0.7533], ["Ge", "2e", 0.6747, 0.25, 0.2987], ["N", "2e", 0.8224, 0.25, 0.8293]], "relaxed_in": "r²SCAN", "starting_structure": "a calculated one from the Materials Project"}, "values": {"static_permittivity": 21.3, "electronic_permittivity": 11.3, "ionic_permittivity": 9.92, "refractive_index": 3.37, "principal_refractive_indices": [2.921, 3.026, 4.045], "birefringence": 1.123, "reflectance_below_the_gap": 0.294, "electronic_polarisability_Å3_per_formula_unit": 21.6, "static_permittivity_tensor": [[15.3, 0, -1.1], [0, 28.6, 0], [-1.1, 0, 19.9]], "electronic_permittivity_tensor": [[8.53, 0, 0], [0, 16.4, 0], [0, 0, 9.16]], "born_charges_e": [{"site": "Sr1", "mean": 2.29, "tensor": [[2.38, 0, -0.05], [0, 2.16, 0], [-0.13, 0, 2.34]]}, {"site": "Sr2", "mean": 2.51, "tensor": [[2.64, 0, 0.21], [0, 2.15, 0], [0.21, 0, 2.74]]}, {"site": "Ga", "mean": 1.91, "tensor": [[1.36, 0, 0.32], [0, 3.67, 0], [0.32, 0, 0.7]]}, {"site": "Ge", "mean": -3.03, "tensor": [[-2.0, 0, 0.15], [0, -4.65, 0], [0.2, 0, -2.45]]}, {"site": "N", "mean": -3.68, "tensor": [[-4.38, 0, -0.62], [0, -3.34, 0], [-0.6, 0, -3.33]]}], "infrared_active_frequencies_cm-1": [94, 102, 109, 115, 136, 143, 167, 234, 248, 255, 284, 605], "permittivity_that_each_adds": [0.0, 1.09, 1.18, 1.28, 0.25, 1.44, 0.04, 0.35, 0.04, 2.45, 1.22, 0.59], "other_optical_frequencies_cm-1": [67, 76, 92, 97, 105, 117, 120, 141, 146, 176, 236, 239, 267, 288, 633], "highest_polar_longitudinal_frequency_cm-1": 666}, "ground_state": {"method": "r²SCAN", "program": "dft", "energy_above_hull_meV_per_atom": 0, "magnetic_order": "none"}, "notes_on_the_results": {"notes": ["The k-mesh may be coarse for the vibrations. It wasn't refined further, since a small error in their forces would change the static permittivity by under 4%.", "The least direct gap is only 0.90 eV in r²SCAN, whose gaps are usually too narrow, so the electronic permittivity and the figures that follow from it may be too large. In our tests r²SCAN's ε∞ was 7% above measurement in GaAs, but 29% in Cu₂O, whose band edge has d states.", "Of the 9.92 that the ions add to the mean permittivity, 2.45 comes from the vibration at 255 cm⁻¹ (kinetic energy 86% N and 11% Ga), 1.44 from that at 143 cm⁻¹ (46% Sr and 45% Ge) and 1.28 from that at 115 cm⁻¹ (45% Sr, 31% Ge and 23% Ga). The lowest vibration that adds 0.1 or more is at 102 cm⁻¹ (48% Sr and 42% Ge), and adds 1.09. The polar vibrations' mean frequency, weighted by what each adds and taken over inverse squares, is 149 cm⁻¹.", "The lowest optical vibration's kinetic energy is 47% Sr, 37% Ga and 14% Ge, and the highest one's 90% N.", "With so narrow a gap the electronic permittivity can be far off.", "The structure's symmetry forbids piezoelectricity.", "The remaining notes are on the crystal's structure and ground state.", "In r²SCAN, a gap as narrow as this crystal's is often half the real one, or less."]}, "run_times": {"this_property": ["r²SCAN DFPT Γ-point phonons, permittivity and Born charges with their ground state (10 atoms, 96 k-points, 672-point k-mesh for the density and further k-points of its own for the field's response): 3.1 min on 16 vCPUs (AMD EPYC)."]}}